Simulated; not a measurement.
{"formula": "Sr2NiRhO6", "space_group": "I4/m", "property": "Bader charges", "method": {"name": "r²SCAN+U (U = 2.4 eV on Ni), with Bader's analysis of the density", "program": "our DFT code", "known_error": "In our tests on over 100 crystals, our DFT code's and VASP's mean charges of an element differed by 0.01 e in the median, and by about 0.3 e at most, in perchlorates, where our DFT code's match a calculation with all the electrons."}, "notes": ["A Bader charge is not an oxidation state: in a salt it's usually smaller, and in an alloy it also counts how the atoms share the space.", "Our own script averages the atoms' charges, and gives any maximum of the density on a bond between two like atoms of a non-metal or metalloid to those atoms.", "The remaining notes are on the crystal's structure and ground state.", "r²SCAN+U can choose the wrong magnetic order, or give one to a crystal that really has none."], "caution": "The crystal's structure or ground state is in some doubt; see the notes after the results.", "values": {"mean_charges_e": {"Sr": 1.64, "Ni": 1.41, "Rh": 1.96, "O": -1.11}, "mean_basin_volumes_Å3": {"Sr": 15.5, "Ni": 8.1, "Rh": 9.4, "O": 11.9}}, "structure": {"cell": {"a": 5.5, "c": 7.932}, "sites": [["Sr", "4d", 0, 0.5, 0.25], ["Ni", "2a", 0, 0, 0], ["Rh", "2b", 0, 0, 0.5], ["O", "4e", 0, 0, 0.257], ["O", "8h", 0.2156, 0.2962, 0]], "relaxed_in": "r²SCAN+U (U = 2.4 eV on Ni)", "starting_structure": "a calculated one from the Alexandria database"}, "ground_state": {"method": "r²SCAN+U", "program": "our DFT code", "energy_above_hull_meV_per_atom": 0, "magnetic_order": "antiferromagnetic"}, "notes_on_the_results": {"notes": ["The remaining notes are on the crystal's structure and ground state.", "In its magnetic order, a distortion shifts atoms by up to 0.04 Å, which is averaged out in the structure that is given.", "The crystal has moments on Rh, which has no U, and in our tests on such compounds the gap in r²SCAN+U was typically a third of HSE06's.", "The ground state leaves out spin–orbit coupling, which is strong on Rh, and can change or remove the moments, and with them the order and any gap."]}, "run_times": {"this_property": ["Our DFT code, r²SCAN+U single point with Bader charges (40 atoms, 128 k-points, spin-polarised): 2.9 min on 16 vCPUs (AMD EPYC)."]}}